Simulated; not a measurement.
{"formula": "BaZrS3", "space_group": "P6_3/mmc", "property": "band gap", "method": {"name": "HSE06, without phonons or spin–orbit coupling, but for the values that name the coupling", "program": "dft", "known_error": "In our tests on 27 semiconductors to which it gave under 1 eV, HSE06 missed the measured gap by 0.2 eV on average."}, "notes": ["The change that spin–orbit coupling makes to the gap is from HSE06 made self-consistent with it."], "caution": "The crystal's structure or ground state is in some doubt; see the notes after the results.", "structure": {"cell": {"a": 6.858, "c": 6.214}, "sites": [["Ba", "2c", "1/3", "2/3", 0.25], ["Zr", "2a", 0, 0, 0], ["S", "6h", 0.8295, 0.659, 0.25]], "relaxed_in": "r²SCAN+rVV10", "starting_structure": "a guess, made by putting other elements into another crystal's structure, and relaxing or resizing it with learned potentials"}, "values": {"band_gap_eV": 0.61, "gap_type": "direct", "valence_top_at": "Γ", "conduction_bottom_at": "Γ", "least_direct_gap_eV": 0.61, "band_gap_with_spin_orbit_eV": 0.61, "least_direct_gap_with_spin_orbit_eV": 0.61}, "measured": ["Measured on BaZrS3 (perovskite, Pnma): band gap 1.73 eV (direct, UV-Vis and photoluminescence).", "Measured on BaZrS3 (distorted perovskite, Pnma): band gap 1.7 eV (powder, photoluminescence and diffuse reflectance).", "Measured on BaZrS3 (orthorhombic perovskite, Pnma): band gap 1.96 eV (single crystal, 80 K, photoluminescence).", "Measured on BaZrS3 (Pnma): band gap 1.78 eV (powder, diffuse reflectance).", "Measured on BaZrS3 (distorted perovskite, Pnma): band gap 1.83 eV (powder, diffuse reflectance and transmittance)."], "ground_state": {"method": "r²SCAN+rVV10", "program": "dft", "energy_above_hull_meV_per_atom": 81, "band_gap_eV": 0.18, "magnetic_order": "none"}, "notes_on_the_results": {"notes": ["The remaining notes are on the crystal's structure and ground state.", "The crystal lies 81 meV per atom above another structure of this formula, one from the Materials Project in space group Pnma."]}, "run_times": {"this_property": ["HSE06 single point with band energies, 4 runs (10 atoms): from 23 s (36 k-points, bands at 3 k-points) to 39 s (80 k-points, bands at 3 k-points) on 16 vCPUs (Intel Xeon), summing to 1.9 min.", "r²SCAN+SOC single point with band energies (10 atoms, 4×4×4 k-mesh, with a search for the band edges over many further k-points): 7 s on 16 vCPUs (Intel Xeon).", "HSE06+SOC single point (10 atoms, 36 k-points): 81 s on 16 vCPUs (Intel Xeon).", "HSE06+SOC single point with band energies (10 atoms, 36 k-points, bands at 3 k-points): 2.5 min on 16 vCPUs (Intel Xeon).", "r²SCAN single point, 2 runs (10 atoms): 9 s (4×4×4 k-mesh) and 16 s (6×6×6 k-mesh) on 4 vCPUs (Intel Xeon).", "r²SCAN single point with band energies, 2 runs (10 atoms, 5×5×5 k-mesh): 10 s (bands at 3 k-points) and 20 s (bands at 68 k-points) on 4 vCPUs (Intel Xeon).", "Together these used 99 vCPU-minutes."]}}